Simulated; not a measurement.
{"series": "Pd on Pb's site in different crystals", "what_changes": "the host, in order of its band gap", "about": "These values are gathered from the members' own records, and the series may have further members that aren't given here. A pair of members is compared in the methods that have both. The methods disagree on it if two put it in opposite orders, each by more than any stated margin, and it's otherwise too close to tell if one is within that margin. Signs are counted likewise. A percentage is null where the mean size is within the margin. Agreement between methods doesn't show that they're right.", "quantities": [{"quantity": "the donor level, at which it stops being positive, in eV below the conduction-band bottom", "methods_and_checks": ["Each member is one guest atom in a supercell at one k-point, corrected for the cell's size, and usually by a larger cell in r²SCAN, which in narrow gaps has four. With VASP its structures were searched for in PBEsol and relaxed in r²SCAN, with rVV10 where that is named. The hybrids HSE06 and DD-RSH-CAM, in our DFT code, start mainly from those and from each other's, and r²SCAN's levels are set against HSE06's band edges, so the three aren't independent. Spin–orbit coupling is left out. Where an element has several sites, members may be on different ones. A value that isn't settled is left out, and the members' own records have further doubts. On 104 measured levels r²SCAN was 14% of the gap off on average, which passed our mark. It missed on 3d metals on a site and in Ge. On 105 measured levels HSE06 was 13% of the gap off on average, which passed our mark. It missed on 3d metals on a site, on interstitials and in Ge. On 98 measured levels DD-RSH-CAM was 16% of the gap off on average, which passed our mark. It missed on 3d metals on a site, on interstitials, in Ge, on single acceptors, on interstitial hydrogen and on 3d metals. The tests of the method as it's run here weren't blind: the calculation, and our rules for which values count, were refined after results on those cases had been seen, though nothing was fitted to them. In earlier blind tests against measurement, all three passed our mark on hydrogen and missed it on single donors, and r²SCAN passed it on 3d metals and missed it on single acceptors. A level in the gap is never negative, so the tally of signs says nothing here."], "members": [{"member": "PbS (Fm-3m)", "note": "None was found in r²SCAN+rVV10. None is counted, though there may be one, in HSE06 and DD-RSH-CAM."}, {"member": "PbTiO3 (P4mm)", "note": "It rests on a trapped carrier's orbital in r²SCAN. It isn't settled in HSE06 and DD-RSH-CAM.", "r²SCAN": 2.69}, {"member": "Pb2ZrTiO6 (R3m)", "note": "It rests on a trapped carrier's orbital in r²SCAN.", "r²SCAN": 3.09, "HSE06": 3.34, "DD-RSH-CAM": 3.57}]}, {"quantity": "the acceptor level, at which it turns negative, in eV above the valence-band top", "methods_and_checks": ["Each member is one guest atom in a supercell at one k-point, corrected for the cell's size, and usually by a larger cell in r²SCAN, which in narrow gaps has four. With VASP its structures were searched for in PBEsol and relaxed in r²SCAN, with rVV10 where that is named. The hybrids HSE06 and DD-RSH-CAM, in our DFT code, start mainly from those and from each other's, and r²SCAN's levels are set against HSE06's band edges, so the three aren't independent. Spin–orbit coupling is left out. Where an element has several sites, members may be on different ones. A value that isn't settled is left out, and the members' own records have further doubts. On 104 measured levels r²SCAN was 14% of the gap off on average, which passed our mark. It missed on 3d metals on a site and in Ge. On 105 measured levels HSE06 was 13% of the gap off on average, which passed our mark. It missed on 3d metals on a site, on interstitials and in Ge. On 98 measured levels DD-RSH-CAM was 16% of the gap off on average, which passed our mark. It missed on 3d metals on a site, on interstitials, in Ge, on single acceptors, on interstitial hydrogen and on 3d metals. The tests of the method as it's run here weren't blind: the calculation, and our rules for which values count, were refined after results on those cases had been seen, though nothing was fitted to them. In earlier blind tests against measurement, all three passed our mark on hydrogen and missed it on single donors, and r²SCAN passed it on 3d metals and missed it on single acceptors. A level in the gap is never negative, so the tally of signs says nothing here."], "members": [{"member": "PbS (Fm-3m)", "note": "It is (0/−2) in each method.", "r²SCAN+rVV10": 0.3, "HSE06": 0.27, "DD-RSH-CAM": 0.18}, {"member": "PbTiO3 (P4mm)", "note": "It is (0/−2) in r²SCAN. It isn't settled in HSE06 and DD-RSH-CAM.", "r²SCAN": 2.25}, {"member": "Pb2ZrTiO6 (R3m)", "r²SCAN": 2.4, "HSE06": 2.39, "DD-RSH-CAM": 2.55}], "agreement": {"margin": 0.05, "all methods": {"on_each_member's_sign": {"agree": 2, "disagree": 0}, "on_each_pair's_order": {"agree": 1, "disagree": 0}}, "DD-RSH-CAM against HSE06": {"on_each_member's_sign": {"agree": 2, "disagree": 0}, "on_each_pair's_order": {"agree": 1, "disagree": 0}, "mean_difference": 0.035, "mean_absolute_difference_as_percent_of_the_mean_size": 9.4, "mean_absolute_difference_in_changes_between_members_as_percent_of_their_mean_size": 11.8}}}, {"quantity": "formation energy from the elements at 0 K, with the Fermi level in mid-gap, in eV", "methods_and_checks": ["The guest comes from its element at 0 K, and any atom that it replaces returns to its own, so no compound limits their chemical potentials. The Fermi level is in the middle of HSE06's gap, and each method has its own lowest charge there. The elements have r²SCAN's structures and magnetic orders in each method, but for weak moments and moves worth under 0.05 eV, and any change that r²SCAN found in a larger supercell is added in each. Unless it's noted otherwise, the r²SCAN and rev-vdW-DF2 values are VASP's, shifted by our DFT code's difference from it on single points in r²SCAN. The HSE06 value comes from the same code and supercells as its levels, with no dispersion forces. The rev-vdW-DF2 value comes from single points in VASP on r²SCAN's structures and spins, at each charge within 0.5 eV of the lowest in r²SCAN. HSE06's and rev-vdW-DF2's formation energies haven't been checked against measurements."], "members": [{"member": "PbS (Fm-3m)", "note": "HSE06's value rests on elemental Pd, and a hybrid is poorly suited to a metal with partly filled d bands.", "r²SCAN+rVV10": 1.7, "HSE06": 1.1, "rev-vdW-DF2": 1.49}, {"member": "PbTiO3 (P4mm)", "r²SCAN": 2.51, "rev-vdW-DF2": 2.57}, {"member": "Pb2ZrTiO6 (R3m)", "note": "HSE06's value rests on elemental Pd, and a hybrid is poorly suited to a metal with partly filled d bands.", "r²SCAN": 2.38, "HSE06": 1.75, "rev-vdW-DF2": 2.49}], "agreement": {"margin": 0.1, "all methods": {"on_each_member's_sign": {"agree": 3, "disagree": 0}, "on_each_pair's_order": {"agree": 1, "disagree": 0, "too_close_to_tell": 1}}, "HSE06 against rev-vdW-DF2": {"on_each_member's_sign": {"agree": 2, "disagree": 0}, "on_each_pair's_order": {"agree": 1, "disagree": 0}, "mean_difference": -0.565, "mean_absolute_difference_as_percent_of_the_mean_size": 28.4, "mean_absolute_difference_in_changes_between_members_as_percent_of_their_mean_size": 35.0}, "r²SCAN against rev-vdW-DF2": {"on_each_member's_sign": {"agree": 2, "disagree": 0}, "on_each_pair's_order": {"agree": 0, "disagree": 0, "too_close_to_tell": 1}, "mean_difference": -0.085, "mean_absolute_difference_as_percent_of_the_mean_size": 3.4, "mean_absolute_difference_in_changes_between_members_as_percent_of_their_mean_size": null}}}]}